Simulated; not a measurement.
{"series": "A free film of a compound in the phase polar orthorhombic (Pca2₁) with (010) faces, 12 layers of cations thick, at its crystal's own lattice, bare", "what_changes": "the compound", "about": "These values are gathered from the members' own records, and the series may have further members that aren't given here. A pair of members is compared in the methods that have both. The methods disagree on it if two put it in opposite orders, each by more than any stated margin, and it's otherwise too close to tell if one is within that margin. Signs are counted likewise. A percentage is null where the mean size is within the margin. Agreement between methods doesn't show that they're right.", "quantities": [{"quantity": "the mean surface energy of its two faces, in J/m²", "methods_and_checks": ["Single points, in VASP unless another code is named, on r²SCAN+rVV10 structures that the learned potential PET-MAD searched, at 0 K with static nuclei. One-shot HSE06 is HSE06's energy and levels on r²SCAN+rVV10's orbitals, without self-consistency. r²SCAN+rVV10's bare surface energies, as means over Wulff shapes, against 17 measured on oxides, nearly all by calorimetry on powders: 28% off on average (our mark is 25%), and 7 are too large in size; the changes between them are 79% off (mark 50%), and 37 of 49 go the right way. This missed our marks. The measurements disagree too: monoclinic ZrO2 has 3.45 J/m² by its heat of solution (Radha et al., 2009), and 1.93 by that of adsorbing water (Drazin and Castro, 2015). r²SCAN+rVV10's shifts of the outer atoms, against 18 from diffraction on TiO2, Al2O3, MgO and ZnO: 64% off on average (our mark is 40%), and 12 are too large in size; 16 of 18 have the right sign. This missed our marks. A search with twice the effort, from another seed, found a lower form, by over 0.02 J/m², in 0 of 40 bare films that keep their phase. The largest gain was 0.00 J/m², or 0% of their mean surface energy. The records give the forms so found, but a film with no such start may have missed as much."], "members": [{"member": "HfO2", "note": "A film that we count as having left this phase is 0.16 J/m² lower in r²SCAN+rVV10. Any faces with which it leaves its phase are passed over, so its faces needn't be those that it has at other thicknesses.", "r²SCAN+rVV10": 2.33, "r²SCAN": 2.079, "PBEsol": 1.915, "LDA": 2.131, "one-shot HSE06": 1.932}, {"member": "ZrO2", "note": "A film that we count as having left this phase is 0.13 J/m² lower in r²SCAN+rVV10. Any faces with which it leaves its phase are passed over, so its faces needn't be those that it has at other thicknesses.", "r²SCAN+rVV10": 2.094, "r²SCAN": 1.862, "PBEsol": 1.709, "LDA": 1.93, "one-shot HSE06": 1.749}, {"member": "Hf0.5Zr0.5O2", "note": "A film that we count as having left this phase is 0.14 J/m² lower in r²SCAN+rVV10. Any faces with which it leaves its phase are passed over, so its faces needn't be those that it has at other thicknesses.", "r²SCAN+rVV10": 2.202, "r²SCAN": 1.962, "PBEsol": 1.804, "LDA": 2.02, "one-shot HSE06": 1.832}], "agreement": {"margin": 0.02, "all methods": {"on_each_member's_sign": {"agree": 3, "disagree": 0}, "on_each_pair's_order": {"agree": 3, "disagree": 0}}, "r²SCAN against r²SCAN+rVV10": {"on_each_member's_sign": {"agree": 3, "disagree": 0}, "on_each_pair's_order": {"agree": 3, "disagree": 0}, "mean_difference": -0.241, "mean_absolute_difference_as_percent_of_the_mean_size": 10.9, "mean_absolute_difference_in_changes_between_members_as_percent_of_their_mean_size": 8.1}, "PBEsol against r²SCAN+rVV10": {"on_each_member's_sign": {"agree": 3, "disagree": 0}, "on_each_pair's_order": {"agree": 3, "disagree": 0}, "mean_difference": -0.399, "mean_absolute_difference_as_percent_of_the_mean_size": 18.1, "mean_absolute_difference_in_changes_between_members_as_percent_of_their_mean_size": 12.7}, "LDA against r²SCAN+rVV10": {"on_each_member's_sign": {"agree": 3, "disagree": 0}, "on_each_pair's_order": {"agree": 3, "disagree": 0}, "mean_difference": -0.182, "mean_absolute_difference_as_percent_of_the_mean_size": 8.2, "mean_absolute_difference_in_changes_between_members_as_percent_of_their_mean_size": 14.8}, "one-shot HSE06 against r²SCAN+rVV10": {"on_each_member's_sign": {"agree": 3, "disagree": 0}, "on_each_pair's_order": {"agree": 3, "disagree": 0}, "mean_difference": -0.371, "mean_absolute_difference_as_percent_of_the_mean_size": 16.8, "mean_absolute_difference_in_changes_between_members_as_percent_of_their_mean_size": 22.5}}}, {"quantity": "the film's energy over the compound's usual crystal, in meV per cation", "methods_and_checks": ["Single points, in VASP unless another code is named, on r²SCAN+rVV10 structures that the learned potential PET-MAD searched, at 0 K with static nuclei. One-shot HSE06 is HSE06's energy and levels on r²SCAN+rVV10's orbitals, without self-consistency. r²SCAN+rVV10's bare surface energies, as means over Wulff shapes, against 17 measured on oxides, nearly all by calorimetry on powders: 28% off on average (our mark is 25%), and 7 are too large in size; the changes between them are 79% off (mark 50%), and 37 of 49 go the right way. This missed our marks. The measurements disagree too: monoclinic ZrO2 has 3.45 J/m² by its heat of solution (Radha et al., 2009), and 1.93 by that of adsorbing water (Drazin and Castro, 2015). r²SCAN+rVV10's shifts of the outer atoms, against 18 from diffraction on TiO2, Al2O3, MgO and ZnO: 64% off on average (our mark is 40%), and 12 are too large in size; 16 of 18 have the right sign. This missed our marks. A search with twice the effort, from another seed, found a lower form, by over 0.02 J/m², in 0 of 40 bare films that keep their phase. The largest gain was 0.00 J/m², or 0% of their mean surface energy. The records give the forms so found, but a film with no such start may have missed as much."], "members": [{"member": "HfO2", "note": "A film that we count as having left this phase is 0.16 J/m² lower in r²SCAN+rVV10. Any faces with which it leaves its phase are passed over, so its faces needn't be those that it has at other thicknesses.", "r²SCAN+rVV10": 363.8, "r²SCAN": 346.3, "PBEsol": 322.1, "LDA": 340.3, "one-shot HSE06": 336.4}, {"member": "ZrO2", "note": "A film that we count as having left this phase is 0.13 J/m² lower in r²SCAN+rVV10. Any faces with which it leaves its phase are passed over, so its faces needn't be those that it has at other thicknesses.", "r²SCAN+rVV10": 326.7, "r²SCAN": 309.6, "PBEsol": 290.7, "LDA": 309.3, "one-shot HSE06": 306.2}, {"member": "Hf0.5Zr0.5O2", "note": "A film that we count as having left this phase is 0.14 J/m² lower in r²SCAN+rVV10. Any faces with which it leaves its phase are passed over, so its faces needn't be those that it has at other thicknesses.", "r²SCAN+rVV10": 342.9, "r²SCAN": 325.7, "PBEsol": 304.4, "LDA": 322.4, "one-shot HSE06": 319.3}], "agreement": {"margin": 3.0, "all methods": {"on_each_member's_sign": {"agree": 3, "disagree": 0}, "on_each_pair's_order": {"agree": 3, "disagree": 0}}, "r²SCAN against r²SCAN+rVV10": {"on_each_member's_sign": {"agree": 3, "disagree": 0}, "on_each_pair's_order": {"agree": 3, "disagree": 0}, "mean_difference": -17.3, "mean_absolute_difference_as_percent_of_the_mean_size": 5.0, "mean_absolute_difference_in_changes_between_members_as_percent_of_their_mean_size": 1.1}, "PBEsol against r²SCAN+rVV10": {"on_each_member's_sign": {"agree": 3, "disagree": 0}, "on_each_pair's_order": {"agree": 3, "disagree": 0}, "mean_difference": -38.7, "mean_absolute_difference_as_percent_of_the_mean_size": 11.2, "mean_absolute_difference_in_changes_between_members_as_percent_of_their_mean_size": 15.4}, "LDA against r²SCAN+rVV10": {"on_each_member's_sign": {"agree": 3, "disagree": 0}, "on_each_pair's_order": {"agree": 3, "disagree": 0}, "mean_difference": -20.5, "mean_absolute_difference_as_percent_of_the_mean_size": 5.9, "mean_absolute_difference_in_changes_between_members_as_percent_of_their_mean_size": 16.4}, "one-shot HSE06 against r²SCAN+rVV10": {"on_each_member's_sign": {"agree": 3, "disagree": 0}, "on_each_pair's_order": {"agree": 3, "disagree": 0}, "mean_difference": -23.8, "mean_absolute_difference_as_percent_of_the_mean_size": 6.9, "mean_absolute_difference_in_changes_between_members_as_percent_of_their_mean_size": 18.6}}}, {"quantity": "the film's gap, in eV", "methods_and_checks": ["Single points, in VASP unless another code is named, on r²SCAN+rVV10 structures that the learned potential PET-MAD searched, at 0 K with static nuclei. One-shot HSE06 is HSE06's energy and levels on r²SCAN+rVV10's orbitals, without self-consistency. The crystals' ionisation energies in HSE06, one-shot or self-consistent, against 9 from photoemission on oxides and GaN: 7% off on average (our mark is 10%), and 3 are too large in size; the changes between them are 71% off (mark 50%), and 24 of 27 go the right way. This missed our marks. A search with twice the effort, from another seed, found a lower form, by over 0.02 J/m², in 0 of 40 bare films that keep their phase. The largest gain was 0.00 J/m², or 0% of their mean surface energy. The records give the forms so found, but a film with no such start may have missed as much. One-shot gaps are wider than self-consistent ones by 10% in TiO2, 32% in CeO2, and within 5% of them in our other compounds that had both."], "members": [{"member": "HfO2", "note": "A film that we count as having left this phase is 0.16 J/m² lower in r²SCAN+rVV10. Any faces with which it leaves its phase are passed over, so its faces needn't be those that it has at other thicknesses.", "r²SCAN+rVV10": 4.33, "one-shot HSE06": 5.51}, {"member": "ZrO2", "note": "A film that we count as having left this phase is 0.13 J/m² lower in r²SCAN+rVV10. Any faces with which it leaves its phase are passed over, so its faces needn't be those that it has at other thicknesses.", "r²SCAN+rVV10": 4.12, "one-shot HSE06": 5.27}, {"member": "Hf0.5Zr0.5O2", "note": "A film that we count as having left this phase is 0.14 J/m² lower in r²SCAN+rVV10. Any faces with which it leaves its phase are passed over, so its faces needn't be those that it has at other thicknesses.", "r²SCAN+rVV10": 4.19, "one-shot HSE06": 5.35}], "agreement": {"margin": 0.05, "one-shot HSE06 against r²SCAN+rVV10": {"on_each_member's_sign": {"agree": 3, "disagree": 0}, "on_each_pair's_order": {"agree": 3, "disagree": 0}, "mean_difference": 1.16, "mean_absolute_difference_as_percent_of_the_mean_size": 27.6, "mean_absolute_difference_in_changes_between_members_as_percent_of_their_mean_size": 14.3}}}, {"quantity": "the crystal's ionisation energy through the film's faces, as their mean, in eV", "methods_and_checks": ["Single points, in VASP unless another code is named, on r²SCAN+rVV10 structures that the learned potential PET-MAD searched, at 0 K with static nuclei. One-shot HSE06 is HSE06's energy and levels on r²SCAN+rVV10's orbitals, without self-consistency. The crystals' ionisation energies in HSE06, one-shot or self-consistent, against 9 from photoemission on oxides and GaN: 7% off on average (our mark is 10%), and 3 are too large in size; the changes between them are 71% off (mark 50%), and 24 of 27 go the right way. This missed our marks. A search with twice the effort, from another seed, found a lower form, by over 0.02 J/m², in 0 of 40 bare films that keep their phase. The largest gain was 0.00 J/m², or 0% of their mean surface energy. The records give the forms so found, but a film with no such start may have missed as much. One-shot gaps are wider than self-consistent ones by 10% in TiO2, 32% in CeO2, and within 5% of them in our other compounds that had both."], "members": [{"member": "HfO2", "note": "A film that we count as having left this phase is 0.16 J/m² lower in r²SCAN+rVV10. Any faces with which it leaves its phase are passed over, so its faces needn't be those that it has at other thicknesses.", "r²SCAN+rVV10": 7.75, "one-shot HSE06": 8.5}, {"member": "ZrO2", "note": "A film that we count as having left this phase is 0.13 J/m² lower in r²SCAN+rVV10. Any faces with which it leaves its phase are passed over, so its faces needn't be those that it has at other thicknesses.", "r²SCAN+rVV10": 7.54, "one-shot HSE06": 8.29}, {"member": "Hf0.5Zr0.5O2", "note": "A film that we count as having left this phase is 0.14 J/m² lower in r²SCAN+rVV10. Any faces with which it leaves its phase are passed over, so its faces needn't be those that it has at other thicknesses.", "r²SCAN+rVV10": 7.63, "one-shot HSE06": 8.38}], "agreement": {"margin": 0.05, "one-shot HSE06 against r²SCAN+rVV10": {"on_each_member's_sign": {"agree": 3, "disagree": 0}, "on_each_pair's_order": {"agree": 3, "disagree": 0}, "mean_difference": 0.75, "mean_absolute_difference_as_percent_of_the_mean_size": 9.8, "mean_absolute_difference_in_changes_between_members_as_percent_of_their_mean_size": 0.0}}}, {"quantity": "the mean surface stress, in N/m", "methods_and_checks": ["Single points, in VASP unless another code is named, on r²SCAN+rVV10 structures that the learned potential PET-MAD searched, at 0 K with static nuclei. One-shot HSE06 is HSE06's energy and levels on r²SCAN+rVV10's orbitals, without self-consistency. It hasn't been checked against measurements. A search with twice the effort, from another seed, found a lower form, by over 0.02 J/m², in 0 of 40 bare films that keep their phase. The largest gain was 0.00 J/m², or 0% of their mean surface energy. The records give the forms so found, but a film with no such start may have missed as much."], "members": [{"member": "HfO2", "note": "A film that we count as having left this phase is 0.16 J/m² lower in r²SCAN+rVV10. Any faces with which it leaves its phase are passed over, so its faces needn't be those that it has at other thicknesses.", "r²SCAN+rVV10": -0.49}, {"member": "ZrO2", "note": "A film that we count as having left this phase is 0.13 J/m² lower in r²SCAN+rVV10. Any faces with which it leaves its phase are passed over, so its faces needn't be those that it has at other thicknesses.", "r²SCAN+rVV10": -0.44}, {"member": "Hf0.5Zr0.5O2", "note": "A film that we count as having left this phase is 0.14 J/m² lower in r²SCAN+rVV10. Any faces with which it leaves its phase are passed over, so its faces needn't be those that it has at other thicknesses.", "r²SCAN+rVV10": -0.61}]}, {"quantity": "the polar shift in the film's middle, as a percentage of the crystal's", "methods_and_checks": ["Single points, in VASP unless another code is named, on r²SCAN+rVV10 structures that the learned potential PET-MAD searched, at 0 K with static nuclei. One-shot HSE06 is HSE06's energy and levels on r²SCAN+rVV10's orbitals, without self-consistency. It hasn't been checked against measurements. A search with twice the effort, from another seed, found a lower form, by over 0.02 J/m², in 0 of 40 bare films that keep their phase. The largest gain was 0.00 J/m², or 0% of their mean surface energy. The records give the forms so found, but a film with no such start may have missed as much."], "members": [{"member": "HfO2", "note": "A film that we count as having left this phase is 0.16 J/m² lower in r²SCAN+rVV10. Any faces with which it leaves its phase are passed over, so its faces needn't be those that it has at other thicknesses.", "r²SCAN+rVV10": 100.0}, {"member": "ZrO2", "note": "A film that we count as having left this phase is 0.13 J/m² lower in r²SCAN+rVV10. Any faces with which it leaves its phase are passed over, so its faces needn't be those that it has at other thicknesses.", "r²SCAN+rVV10": 100.0}, {"member": "Hf0.5Zr0.5O2", "note": "A film that we count as having left this phase is 0.14 J/m² lower in r²SCAN+rVV10. Any faces with which it leaves its phase are passed over, so its faces needn't be those that it has at other thicknesses.", "r²SCAN+rVV10": 100.0}]}]}